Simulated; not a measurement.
{"formula": "La7TcCl12", "space_group": "R-3", "property": "a calculation that gave no result", "of": {"calculation": "magnetocrystalline anisotropy", "settings": {"functional": "r2SCAN", "self-consistent": false}}, "method": {"name": "magnetocrystalline anisotropy, for the crystal as relaxed in r²SCAN+rVV10", "program": "dft"}, "notes": ["The remaining notes are on the crystal's structure and ground state.", "r²SCAN+rVV10 can choose the wrong magnetic order, or give one to a crystal that really has none."], "caution": "The crystal's structure or ground state is in some doubt; see the notes after the results.", "structure": {"cell": {"a": 15.025, "c": 9.96}, "sites": [["La", "3a", 0, 0, 0], ["La", "18f", 0.0336, 0.1666, 0.3379], ["Tc", "3b", 0, 0, 0.5], ["Cl", "18f", 0.0261, 0.5718, 0.1639], ["Cl", "18f", 0.0387, 0.1771, 0.8472]], "relaxed_in": "r²SCAN+rVV10", "starting_structure": "a calculated one from the Alexandria database"}, "ground_state": {"method": "r²SCAN+rVV10", "program": "dft", "energy_above_hull_meV_per_atom": 56, "magnetic_order": "ferromagnetic", "kind_of_order_is_decided_in_this_method": false}, "notes_on_the_results": {"notes": ["The anisotropy is not settled, since the spins' response to spin–orbit coupling could not be solved in second variation. Self-consistent runs, which don't need that response, weren't made.", "The remaining notes are on the crystal's structure and ground state.", "The magnetic order is undecided, since a rougher run with opposed spins, which are slight within the atomic spheres, ended near or below parallel spins and wasn't followed up.", "In r²SCAN+rVV10, a gap as narrow as this crystal's is often half the real one, or less."]}, "run_times": {"this_calculation": ["r²SCAN single point with force-theorem magnetic anisotropy, stopped by an error (20 atoms, 3×3×3 k-mesh, spin-polarised): 39 s on 16 vCPUs (AMD EPYC).", "r²SCAN single point (20 atoms, 3×3×3 k-mesh, spin-polarised): 29 s on 16 vCPUs (Intel Xeon).", "pymatgen, Ewald sums of magnetic dipoles: 1 s on 4 vCPUs (AMD EPYC).", "Together these used 18 vCPU-minutes."]}}